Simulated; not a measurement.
{"formula": "Cr4SnS8", "space_group": "F-43m", "property": "relaxed structure and formation energy", "method": {"name": "r²SCAN", "program": "dft", "known_error": "On compounds other than oxides and halides in our tests, it missed measured formation enthalpies by 0.06 eV per atom and volumes by 1.6% on average. Its competing phases and elements may have used any of our builds. Put on one zero, their energies agreed within 0.13 meV per atom in nine of ten, but about one magnetic run in fifty ended in another state."}, "notes": ["The values with spin–orbit coupling rest on a further run, with no atom moved and the spins started along c. All the others leave it out.", "The hull is built from a list of measured and predicted phases of these elements, in the same method. Most of those were relaxed by a learned potential and then loosely by DFT, which in a few left the potential's cell as it was.", "In our tests the cohesive energies of 22 transition metals missed by 0.4 eV per atom on average, and a compound carries its elements' errors in proportion.", "A label such as S1 counts that element's sites, in the structure's order.", "Our list of phases has no other structure of this formula, so none was compared.", "Its gap is called direct or indirect in the zone of the magnetic cell, which is twice as large as the crystal's primitive cell and folds its bands.", "r²SCAN can choose the wrong magnetic order, or give one to a crystal that really has none."], "caution": "Some of these results are doubtful; see the notes after them.", "structure": {"cell": {"a": 10.074}, "sites": [["Cr", "16e", 0.3849, 0.3849, 0.3849], ["Sn", "4a", 0, 0, 0], ["S", "16e", 0.1388, 0.1388, 0.1388], ["S", "16e", 0.6169, 0.6169, 0.6169]], "relaxed_in": "r²SCAN", "before_relaxation": {"source": "a calculated one from the Alexandria database", "space_group": "F-43m", "cell": {"a": 9.628}, "sites": [["Cr", "16e", 0.4001, 0.4001, 0.4001], ["Sn", "4a", 0, 0, 0], ["S", "16e", 0.1438, 0.1438, 0.1438], ["S", "16e", 0.6278, 0.6278, 0.6278]]}}, "values": {"formation_energy_eV_per_atom": -0.901, "energy_above_hull_meV_per_atom": 16, "cohesive_energy_eV_per_atom": 4.04, "band_gap_eV": 0.34, "gap_is_direct": false, "least_direct_gap_eV": 0.52, "density_g_per_cm3": 3.79, "volume_Å3_per_atom": 19.66, "magnetic_order": "antiferromagnetic", "kind_of_order_is_decided_in_this_method": true, "net_moment_μB_per_formula_unit": 0.0, "formation_energy_with_spin_orbit_eV_per_atom": -0.9, "band_gap_with_spin_orbit_eV": 0.34, "dimensions_of_bonding": 3, "is_polar": false, "nearest_neighbours_Å": {"Cr–S": 2.34, "Sn–S": 2.42}, "neighbours": {"Cr": "6 S (3 at 2.34 and 3 at 2.50 Å) [CrS₆ octahedron, angles 79 to 95°]", "Sn": "4 S at 2.42 Å [SnS₄ tetrahedron]", "S1": "1 Sn at 2.42 Å and 3 Cr at 2.50 Å", "S2": "3 Cr at 2.34 Å"}, "shortest_distances_of_other_pairs_Å": {"Cr–Cr": 3.28}, "lowest_mixture_of_other_formulas": [{"formula": "Cr2S3", "space_group": "R-3", "share_of_atoms": 0.769, "formation_energy_eV_per_atom": -1.044, "structure_is_from": "the Materials Project"}, {"formula": "SnS2", "space_group": "P-3m1", "share_of_atoms": 0.231, "formation_energy_eV_per_atom": -0.492, "structure_is_from": "the Materials Project"}], "energy_above_that_mixture_meV_per_atom": 16}, "notes_on_the_results": {"notes": ["DFT reaches this structure both by itself and after a learned potential has taken the relaxation's first steps. No distortion of lower symmetry was looked for, except any that an order of spins or orbitals brings, so the crystal may be unstable against one.", "Through its 6 S, Cr shares edges with 6 Cr, and corners with 3 Sn. Through its 4 S, Sn shares corners with 12 Cr.", "The formation energy is relative to antiferromagnetic bcc Cr, grey Sn and orthorhombic S₈.", "In its magnetic order, a distortion strains the crystal by up to 0.7% and shifts atoms by up to 0.06 Å, which is averaged out in the structure that is given. Before that averaging, 3/4 of Cr has 6 S (3 at 2.34, 1 at 2.49 and 2 at 2.50 Å) and 1/4 has 6 S (3 at 2.33 and 3 at 2.52 Å).", "Without a U, the gap in r²SCAN of a compound with moments on an open d shell can be several times too narrow."]}, "run_times": {"relaxation_and_ground_state": ["The learned potential PET-OMat, first guess at the structure, which DFT may not use (13 atoms): 11 s on 4 vCPUs (AMD EPYC).", "r²SCAN single point, 7 runs (13 atoms): from 8 s (5×5×5 k-mesh, light settings) to 25 s (7×7×7 k-mesh, spin-polarised) on 4 vCPUs (AMD EPYC), summing to 1.8 min.", "r²SCAN single point, 9 runs (spin-polarised): from 11 s (26 atoms, 64 k-points, light settings) to 31 s (26 atoms, 256 k-points) on 16 vCPUs (AMD EPYC), summing to 2.5 min.", "r²SCAN relaxation, 4 runs: from 11 s (13 atoms, 6×6×6 k-mesh, 8 steps) to 20 s (26 atoms, 36 k-points, spin-polarised, 6 steps) on 16 vCPUs (AMD EPYC), summing to 68 s.", "r²SCAN relaxation (13 atoms, 4×4×4 k-mesh, spin-polarised, 7 steps): 34 s on 4 vCPUs (AMD EPYC).", "r²SCAN single point (13 atoms, 4×4×4 k-mesh, spin-polarised): 72 s on 4 vCPUs (AMD EPYC).", "r²SCAN single point with band energies, 3 runs (26 atoms, spin-polarised): from 15 s (36 k-points, bands at 10 k-points) to 45 s (256 k-points, bands at 18 k-points) on 16 vCPUs (AMD EPYC), summing to 1.7 min.", "r²SCAN+SOC single point with band energies (26 atoms, 36 k-points, bands at 10 k-points): 43 s on 16 vCPUs (AMD EPYC).", "Together these used 1.9 vCPU-hours."]}}